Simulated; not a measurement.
{"formula": "InSe2O5F", "space_group": "C222_1", "property": "lattice thermal conductivity", "of": {"temperature_K": 600}, "method": {"name": "the phonons' Boltzmann equation with three-phonon, four-phonon and isotope scattering, and wave-like tunnelling between branches, on forces from r²SCAN", "program": "The DFT code, phono3py 4.13 and FourPhonon 1.3, with our own scripts for the force constants", "known_error": "In our tests near 300 K, some in PBEsol, crystals that were too anharmonic for this method or had imaginary modes came out at 0.3 to 4 times the measured value."}, "notes": ["The crystal is taken as perfectly ordered, and any mixing of its elements on one kind of site, as in a solid solution, would usually lower the conductivity, and greatly if their masses differ widely.", "An element's sites are numbered in the order in which the structure lists them.", "Wavevectors q are in the reciprocal axes of the conventional cell.", "The remaining notes are on the crystal's structure and ground state.", "The gap in r²SCAN is typically 20 to 30% too narrow, by our tests."], "caution": "Some of these results are doubtful; see the notes after them.", "structure": {"cell": {"a": 7.195, "b": 11.525, "c": 12.822}, "sites": [["In", "8c", 0.1434, 0.1046, 0.3779], ["Se", "8c", 0.0697, 0.2541, 0.6042], ["Se", "8c", 0.2047, 0.4665, 0.3496], ["O", "8c", 0.0169, 0.228, 0.4786], ["O", "8c", 0.0684, 0.0248, 0.8781], ["O", "8c", 0.1285, 0.4044, 0.5795], ["O", "8c", 0.1412, 0.2719, 0.8428], ["O", "8c", 0.1942, 0.4973, 0.2227], ["F", "4a", 0.7481, 0, 0], ["F", "4b", 0, 0.1816, 0.25]], "relaxed_in": "r²SCAN", "starting_structure": "a guess, made by putting other elements into another crystal's structure, and relaxing or resizing it with learned potentials"}, "values": {"conductivity_W_per_m_K": null}, "ground_state": {"method": "r²SCAN", "program": "dft", "energy_above_hull_meV_per_atom": 0, "magnetic_order": "none"}, "notes_on_the_results": {"notes": ["The conductivity isn't settled, since at 600 K the calculated widths of its phonons are on average 10.1% of their frequencies, and we trust this perturbation theory only up to 8%. Without four-phonon scattering, whose calculated rates are unsure once they are so high, the mean width would be 5.9%. The fitted force constants give no imaginary phonon.", "The solution itself came to 0.97 W/(m K), as a mean over directions. That and the figures below may be far off, and count as no values. In our tests, crystals that were too anharmonic mostly came out at 0.4 to 0.9 times their measured conductivities, but CuI at 4 times. The force constants were fitted to the forces in 70 randomly displaced supercells, with Born charges found by perturbation theory with r²SCAN.", "By direction, the solution came to 1.06 W/(m K) along a, 0.85 along b and 1.00 along c.", "The heat capacity is 2.59 MJ/(m³ K). In displacements as large as classical thermal motion's, the cubic forces are 23% of the harmonic ones. The strongest bonds set that figure, which says little of a loosely held atom. Over all the modes, most of which carry little heat, the phonons' widths are on average 10.1% of their frequencies, and would be 5.9% without four-phonon scattering. Four-phonon collisions make 27% of the scattering of those that carry the heat.", "Half of the heat is carried by phonons below 34 cm⁻¹, and nine tenths below 116, in a spectrum that reaches 906 and whose widest gap runs from 643 to 747. Half is carried by free paths of over 9.1 nm, in modes that hold 0.52% of the heat capacity. Half is carried by phonons that are faster than 2.0 km/s, and half by those that live longer than 4.2 ps. These medians follow whichever modes still carry the heat, so more scattering can raise them.", "By frequency, in steps of 50 cm⁻¹ from zero, the shares of the heat are 79, 10, 2, 1, 1, 1 and 0%, with 5% above 350. By branch, counted from the lowest at each wavevector, the first 6 carry 25, 28, 16, 5, 11 and 1%, and the other 102 together 14%.", "These are the 8 modes with the largest shares of the heat on this mesh of 126 wavevectors, each with its number of equivalent wavevectors, its frequency, speed and lifetime, and their joint share: branch 3 at q = (1/7, 0, 0), ×2, 22 cm⁻¹, 3.2 km/s, 14 ps, 4.9%; branch 2 at q = (1/7, 0, 1/3), ×4, 25 cm⁻¹, 2.2 km/s, 9.0 ps, 3.7%; branch 2 at q = (1/7, 1/3, 0), ×4, 25 cm⁻¹, 2.2 km/s, 8.4 ps, 3.5%; branch 1 at q = (1/7, 1/3, 1/3), ×8, 30 cm⁻¹, 2.0 km/s, 5.6 ps, 3.4%; branch 3 at q = (0, 1/3, 0), ×2, 32 cm⁻¹, 3.1 km/s, 6.2 ps, 3.3%; branch 1 at q = (0, 0, 1/3), ×2, 17 cm⁻¹, 1.9 km/s, 14 ps, 2.9%; branch 1 at q = (1/7, 0, 1/3), ×4, 22 cm⁻¹, 1.9 km/s, 8.9 ps, 2.8%; branch 2 at q = (0, 1/3, 0), ×2, 20 cm⁻¹, 2.0 km/s, 11 ps, 2.8%. The modes nearest Γ also stand for the longer waves that the mesh misses, so their shares, and those of the lowest frequencies, depend on the mesh. The four-phonon rates are sampled at random, so the lifetime and share of a mode that is scattered mostly that way can be far off.", "It would be 23% higher without four-phonon scattering, the same with one isotope of each element, and the same by relaxation times. Tunnelling between modes gives 52% of it, or 0.50 W/(m K), which is left out of the shares of the heat above. Our own correction for the longest sound waves, which phono3py's mesh samples poorly, gives 9% of the conductivity. In grains of 100 nm, whose walls scatter every phonon, it is 0.91 W/(m K), or 94% as much. That includes 0.50 W/(m K) of tunnelling, which was calculated again with the walls' scattering added to the modes' widths. Of the heat in those grains, tunnelling aside, half is carried below 37 cm⁻¹ and nine tenths below 156, and the lowest three branches carry 67%. With tunnelling, the conductivity within such a grain is 0.99 W/(m K) along a, 0.80 along b and 0.95 along c. Tunnelling isn't calculated again for the mean values without four-phonon scattering and with one isotope of each element, but is held at 0.50 W/(m K).", "By the fitted force constants, the lowest optical mode at Γ is 36 cm⁻¹, with 38% of its kinetic energy on In, 32% on Se (16% on Se1 and 16% on Se2) and 22% on O; and the lowest mode of the waves that double the cell, at q = (0, 0, 1/2), is 24 cm⁻¹, moving the atoms mostly along b, with 41% of its kinetic energy on Se (20% on Se1 and 20% on Se2), 32% on In and 22% on O. Under 40 cm⁻¹ the fit can be off by tens of cm⁻¹, and can hide a weak instability. A mode can be low because its atoms are heavy, so these shares needn't show which atom is held most loosely.", "At 600 K its phonons are strongly damped. Heat then also shifts their frequencies, which is left out, and can change the value by a third or more.", "A separate calculation of its harmonic spectrum, by frozen waves, found no imaginary mode at its own wavevectors."]}, "run_times": {"this_property": ["Drawing of randomly displaced supercells: 4 s on 4 vCPUs (AMD EPYC).", "r²SCAN single point, 74 runs: from 7 s (108 atoms, 2 k-points) to 64 s (180 atoms, 2 k-points) on 16 vCPUs, summing to 20 min.", "r²SCAN DFPT permittivity and Born charges with their ground state (36 atoms, 16 k-points, further k-points of its own for the field's response): 16 s on 16 vCPUs (AMD EPYC).", "phono3py and FourPhonon, phonon Boltzmann transport with three-phonon scattering and randomly sampled four-phonon processes, after a fit of force constants to given forces (36 atoms, 126 three-phonon q-points): 14 min on 16 vCPUs (Intel Xeon).", "Together these used 9.3 vCPU-hours."]}}